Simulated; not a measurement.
{"material": "amorphous Zr₀.₇Ta₀.₃O₂.₁₅ on Si₃Ge", "family": "amorphous insulators on silicon, germanium and other cubic channels", "design": {"channel": "Si3Ge", "host": "Zr", "guest": "Ta", "share": 0.3, "nitrogen": 0}, "what": "one cell of amorphous Zr₀.₇Ta₀.₃O₂.₁₅", "formula": "Ta10Zr23O71", "method": "Quenched from the melt with the learned potential PET-MAD, which also gave the vibrations, and relaxed with its cell in r²SCAN (our DFT code). The gap with vibrations is from one snapshot, so its difference from the gap at rest is noisy. A gap is at Γ. It passes over one filled level for every 20 anions, and up to as many empty ones that are spread over fewer than ten atoms. The optical permittivity is from r²SCAN in VASP.", "check_against_measurements": {"summary": "This method failed its check, against internal photoemission from one group on 12 channels and photoemission from seven groups on silicon. Between channels, a change in the insulator's conduction edge over the channel's valence edge was 0.68 eV off (root mean square), where 0.5 was allowed and predicting no change gives 0.70. A change of insulator was 0.69 eV off for electrons, against 0.64, and 0.87 for holes, against 0.92. Without silica, both were about twice as far off as predicting no change. Against internal photoemission, the conduction edges of insulators other than silica lay 0.5 eV too low on silicon, on average, and 0.5 eV too high on germanium. Barriers for holes were 0.7 eV too high on average, and Al₂O₃'s and HfO₂'s on silicon 0.9 to 2.3 eV too high. Nine of the alloy channels weren't compared, SiGe among them. The channel's gap, which the barrier for electrons subtracts, is unchecked, as are the density, the permittivity and the bonds.", "properties": {}}, "caveats": ["By our own rule, a cell is partly crystallised if its cations' strongest Bragg peak is over half a perfect crystal's. Glassy ones have 0.15 to 0.4 of it, and some lie between.", "The hybrid's gaps of these glasses can miss those of real films by about 2 eV either way. Silica's is 9.9 eV against a measured 8.9 (Afanas'ev and Stesmans, 2000)."], "quench_ps": 14.1, "partly_crystallised": false, "density_g_cm3": 5.651, "optical_permittivity_zz": 4.033, "gap_ev": {"r2scan": 3.864, "hse06": 4.936, "dielectric_dependent_pbe0": 5.687, "dielectric_dependent_pbe0_with_vibrations": 5.64}, "cations": {"Ta": {"anions_around": 5.5, "median_bond_angstrom": 1.962}, "Zr": {"anions_around": 6.565, "median_bond_angstrom": 2.137}}, "largest_force_left_ev_angstrom": 0.036, "structure_from_learned_potential": {"lattice_angstrom": [[11.371, 0.0, 0.0], [0.0, 11.371, 0.0], [0.0, 0.0, 11.371]], "sites_fractional": [["Ta", 0.4003, 0.4327, 0.8472], ["Ta", 0.5266, 0.3662, 0.3773], ["O", 0.5884, 0.9143, 0.5272], ["O", 0.2305, 0.3259, 0.1494], ["O", 0.9969, 0.5534, 0.9482], ["O", 0.1439, 0.5587, 0.1218], ["O", 0.8406, 0.0312, 0.0105], ["Zr", 0.1184, 0.7207, 0.0246], ["O", 0.2975, 0.6581, 0.9924], ["O", 0.2339, 0.1115, 0.3211], ["Ta", 0.1676, 0.9354, 0.8375], ["O", 0.189, 0.7093, 0.4669], ["O", 0.7456, 0.6348, 0.9351], ["Zr", 0.4611, 0.918, 0.364], ["Ta", 0.1761, 0.8646, 0.511], ["Zr", 0.8993, 0.9648, 0.4413], ["O", 0.8716, 0.8199, 0.5237], ["O", 0.9596, 0.6431, 0.3387], ["O", 0.0297, 0.2335, 0.7687], ["O", 0.3772, 0.3231, 0.4128], ["O", 0.4831, 0.0763, 0.9251], ["Ta", 0.8335, 0.508, 0.9732], ["Zr", 0.8742, 0.7355, 0.1969], ["O", 0.6603, 0.1571, 0.0455], ["Zr", 0.3953, 0.0944, 0.7631], ["O", 0.0005, 0.0639, 0.5566], ["O", 0.2514, 0.4151, 0.9474], ["Zr", 0.5992, 0.0941, 0.5457], ["O", 0.0993, 0.4571, 0.3357], ["O", 0.8053, 0.1672, 0.8189], ["O", 0.9547, 0.272, 0.361], ["O", 0.6658, 0.8709, 0.8139], ["O", 0.4657, 0.4496, 0.9943], ["O", 0.4391, 0.8335, 0.9683], ["Zr", 0.1649, 0.6205, 0.3073], ["O", 0.701, 0.6395, 0.6185], ["Zr", 0.3386, 0.5325, 0.0993], ["Zr", 0.0841, 0.4087, 0.0206], ["O", 0.5099, 0.6536, 0.1], ["O", 0.3495, 0.9031, 0.2258], ["O", 0.7638, 0.1535, 0.2457], ["O", 0.3124, 0.083, 0.1007], ["Zr", 0.1188, 0.2501, 0.2762], ["Zr", 0.1771, 0.9728, 0.1966], ["O", 0.8031, 0.4653, 0.778], ["O", 0.0763, 0.9245, 0.3917], ["O", 0.2415, 0.0887, 0.8739], ["Zr", 0.3622, 0.7345, 0.8217], ["O", 0.4318, 0.7636, 0.6525], ["O", 0.1616, 0.9118, 0.0147], ["O", 0.4441, 0.1748, 0.6074], ["O", 0.7805, 0.0935, 0.4934], ["O", 0.105, 0.2268, 0.9868], ["Zr", 0.9609, 0.134, 0.934], ["O", 0.0594, 0.1022, 0.1842], ["Zr", 0.8308, 0.6501, 0.4789], ["Zr", 0.8097, 0.2776, 0.4527], ["O", 0.6264, 0.2515, 0.443], ["O", 0.7574, 0.372, 0.2906], ["O", 0.8397, 0.4742, 0.4756], ["Zr", 0.9257, 0.4562, 0.2885], ["O", 0.9192, 0.3431, 0.9211], ["O", 0.7341, 0.6731, 0.3437], ["Zr", 0.6126, 0.756, 0.9674], ["O", 0.5508, 0.4368, 0.7622], ["O", 0.3151, 0.9477, 0.4813], ["O", 0.5865, 0.069, 0.7256], ["O", 0.5378, 0.6807, 0.8256], ["O", 0.9491, 0.7715, 0.0514], ["Ta", 0.6854, 0.2789, 0.1574], ["Zr", 0.3192, 0.1584, 0.474], ["Zr", 0.6645, 0.0471, 0.8855], ["O", 0.3315, 0.9208, 0.7757], ["O", 0.1706, 0.7655, 0.851], ["O", 0.3724, 0.2666, 0.8318], ["O", 0.017, 0.0068, 0.8343], ["O", 0.4784, 0.0883, 0.4088], ["O", 0.8493, 0.9104, 0.2737], ["O", 0.2313, 0.1226, 0.6411], ["O", 0.3323, 0.5593, 0.772], ["O", 0.5559, 0.507, 0.2873], ["O", 0.1561, 0.258, 0.4763], ["Zr", 0.74, 0.0042, 0.1587], ["Ta", 0.5876, 0.6609, 0.2469], ["Ta", 0.6637, 0.47, 0.6547], ["Zr", 0.2783, 0.219, 0.9958], ["O", 0.7252, 0.3961, 0.0439], ["O", 0.8609, 0.5566, 0.1415], ["O", 0.5691, 0.9694, 0.2253], ["O", 0.1334, 0.7773, 0.2033], ["O", 0.1297, 0.886, 0.6633], ["O", 0.3267, 0.5823, 0.2657], ["Zr", 0.5951, 0.7881, 0.6694], ["Ta", 0.8689, 0.3077, 0.7527], ["O", 0.7275, 0.3123, 0.6373], ["O", 0.9891, 0.3529, 0.1568], ["Ta", 0.0802, 0.19, 0.6087], ["O", 0.5344, 0.2916, 0.2187], ["Zr", 0.4515, 0.9689, 0.0782], ["O", 0.7028, 0.7547, 0.1437], ["O", 0.5044, 0.7461, 0.3534], ["O", 0.5731, 0.459, 0.5187], ["O", 0.6331, 0.9318, 0.0227], ["O", 0.9376, 0.3002, 0.5943]]}, "structure_after_r2scan": {"lattice_angstrom": [[11.658, -0.418, 0.144], [-0.418, 11.072, -0.061], [0.144, -0.061, 11.5]], "sites_fractional": [["Ta", 0.4156, 0.4609, 0.8496], ["Ta", 0.5287, 0.3625, 0.3908], ["O", 0.582, 0.9163, 0.4958], ["O", 0.2341, 0.3431, 0.1501], ["O", 0.9929, 0.5662, 0.9431], ["O", 0.1238, 0.563, 0.1246], ["O", 0.8325, 0.0515, 0.0056], ["Zr", 0.116, 0.7264, 0.0277], ["O", 0.2878, 0.6718, 0.0058], ["O", 0.2448, 0.12, 0.313], ["Ta", 0.1678, 0.937, 0.8346], ["O", 0.1687, 0.7033, 0.4735], ["O", 0.7339, 0.6208, 0.9388], ["Zr", 0.4571, 0.9223, 0.3543], ["Ta", 0.1609, 0.8627, 0.5147], ["Zr", 0.887, 0.9686, 0.4413], ["O", 0.824, 0.8311, 0.5322], ["O", 0.9448, 0.6412, 0.3345], ["O", 0.029, 0.2405, 0.7609], ["O", 0.3805, 0.323, 0.4355], ["O", 0.5194, 0.0681, 0.888], ["Ta", 0.8318, 0.5036, 0.9635], ["Zr", 0.8624, 0.7301, 0.1981], ["O", 0.6213, 0.136, 0.0758], ["Zr", 0.3966, 0.0997, 0.7743], ["O", 0.9885, 0.0634, 0.5649], ["O", 0.2429, 0.4376, 0.939], ["Zr", 0.602, 0.093, 0.5383], ["O", 0.0917, 0.4599, 0.331], ["O", 0.8144, 0.1566, 0.8082], ["O", 0.9524, 0.2751, 0.3531], ["O", 0.6834, 0.8388, 0.8227], ["O", 0.4293, 0.413, 0.0155], ["O", 0.4525, 0.8407, 0.9648], ["Zr", 0.1577, 0.6307, 0.3059], ["O", 0.7052, 0.6447, 0.6269], ["Zr", 0.3267, 0.5335, 0.103], ["Zr", 0.0811, 0.4189, 0.002], ["O", 0.4977, 0.6471, 0.1167], ["O", 0.3634, 0.9216, 0.207], ["O", 0.7706, 0.1559, 0.236], ["O", 0.339, 0.1019, 0.0775], ["Zr", 0.1229, 0.2551, 0.2748], ["Zr", 0.1996, 0.9838, 0.1778], ["O", 0.8092, 0.4636, 0.7797], ["O", 0.0514, 0.9101, 0.4132], ["O", 0.2451, 0.0971, 0.8682], ["Zr", 0.3583, 0.736, 0.8371], ["O", 0.4816, 0.7663, 0.7004], ["O", 0.1682, 0.9188, 0.0089], ["O", 0.4531, 0.1487, 0.6164], ["O", 0.7819, 0.101, 0.4837], ["O", 0.1129, 0.2356, 0.9766], ["Zr", 0.9673, 0.1436, 0.9252], ["O", 0.0758, 0.1031, 0.1828], ["Zr", 0.822, 0.6528, 0.4758], ["Zr", 0.8147, 0.2872, 0.4541], ["O", 0.636, 0.2542, 0.4441], ["O", 0.7651, 0.3802, 0.293], ["O", 0.8124, 0.4774, 0.5142], ["Zr", 0.9335, 0.4468, 0.2594], ["O", 0.9228, 0.3441, 0.9128], ["O", 0.7214, 0.673, 0.349], ["Zr", 0.6063, 0.7373, 0.9781], ["O", 0.5602, 0.4427, 0.7635], ["O", 0.3019, 0.9427, 0.4672], ["O", 0.6421, 0.0136, 0.6927], ["O", 0.4909, 0.6203, 0.8945], ["O", 0.9548, 0.7826, 0.068], ["Ta", 0.682, 0.2713, 0.163], ["Zr", 0.3164, 0.1509, 0.4713], ["Zr", 0.6859, 0.0195, 0.8681], ["O", 0.3283, 0.9196, 0.773], ["O", 0.1702, 0.7616, 0.8542], ["O", 0.3817, 0.2812, 0.8328], ["O", 0.0215, 0.0036, 0.8428], ["O", 0.4737, 0.0963, 0.4045], ["O", 0.8428, 0.9095, 0.2745], ["O", 0.2228, 0.126, 0.6307], ["O", 0.3287, 0.5609, 0.7646], ["O", 0.5421, 0.5081, 0.3043], ["O", 0.1524, 0.2524, 0.4638], ["Zr", 0.7433, 0.9975, 0.1566], ["Ta", 0.5754, 0.6652, 0.2591], ["Ta", 0.6761, 0.4699, 0.652], ["Zr", 0.2876, 0.249, 0.9945], ["O", 0.731, 0.3758, 0.0378], ["O", 0.8594, 0.5525, 0.1298], ["O", 0.5794, 0.955, 0.2261], ["O", 0.1487, 0.7937, 0.2055], ["O", 0.1228, 0.8825, 0.6689], ["O", 0.3099, 0.5868, 0.2675], ["Zr", 0.6296, 0.8214, 0.6515], ["Ta", 0.8705, 0.3062, 0.7433], ["O", 0.7286, 0.2989, 0.6447], ["O", 0.9939, 0.3411, 0.1398], ["Ta", 0.0795, 0.1943, 0.6032], ["O", 0.5405, 0.2904, 0.2347], ["Zr", 0.4774, 0.9898, 0.0713], ["O", 0.6969, 0.7462, 0.1443], ["O", 0.4841, 0.7436, 0.3595], ["O", 0.575, 0.4556, 0.5289], ["O", 0.6445, 0.9217, 0.019], ["O", 0.9429, 0.3067, 0.5883]]}, "run_times": ["r²SCAN and HSE06 on the channel's crystal in our DFT code (8 atoms): 120 s on 16 vCPUs (Intel Xeon).", "melt, quench and vibrations of the glass with PET-MAD, 6 runs (104 atoms): 2,234 to 3,612 s each on 4 vCPUs (AMD EPYC).", "r²SCAN relaxation of the glass in our DFT code, 6 runs (104 atoms): 154 to 640 s each on 16 vCPUs (AMD EPYC, Intel Xeon).", "levels of the glass in our DFT code, once with HSE06 and twice with dielectric-dependent PBE0, 6 runs (104 atoms): 223 to 588 s each on 16 vCPUs (AMD EPYC, Intel Xeon).", "melt and quench of the insulator on the channel with PET-MAD, 10 runs (211 atoms): 660 to 1,141 s each on 16 vCPUs (AMD EPYC, Intel Xeon).", "r²SCAN relaxation of the stack in our DFT code, 10 runs (211 atoms): 143 to 467 s each on 16 vCPUs (Intel Xeon)."]}